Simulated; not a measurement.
{"title": "F₂ breaking the Si–Si back bond of (*Si)₃SiCl, on Si(111), with one Cl on each top Si atom", "sort": "cleavage of a back bond", "process": "chemical etching, by neutral molecules or atoms in a vacuum, with no ions, light or solvent", "equation": "(*Si)₃SiCl + F₂(g) → (*Si)₂SiClF + *SiF", "notation": "A star marks an atom that is bound to the rest of the solid, a dot a dangling bond, and (g) one molecule or atom in the gas.", "surface": "Si(111), with one Cl on each top Si atom.", "molecules": ["F₂, fluorine"], "series": [{"series": "A molecule breaks one of a surface atom's bonds (the proton's relay: none; the surface: Si(111), with one Cl on each top Si atom; the site: 1; the bond: to *Si (a back bond); the atom's end groups: Cl; the atom's bonds to the solid: 3)", "what_changes": "the etchant", "here": "F₂"}, {"series": "A molecule breaks one of a surface atom's bonds (the etchant: F₂; the proton's relay: none; the atom's end groups: Cl; the atom's bonds to the solid: 3; the kind of bond: one to the solid)", "what_changes": "the surface and its site", "here": "Si(111), with one Cl on each top Si atom; site 1; (*Si)₃SiCl; bond to *Si (a back bond)"}, {"series": "A molecule breaks one of a surface atom's bonds (the etchant: F₂; the proton's relay: none; the surface: Si(111), with one Cl on each top Si atom; the site: 1; the atom's end groups at first: Cl; the kind of bond: one to the solid; the earlier steps' gas: Cl₂)", "what_changes": "the number of earlier steps on that atom", "here": "0, (*Si)₃SiCl, bond to *Si (a back bond)"}], "method": {"slab": "The slab was cut from the bulk crystal, with 3 bilayers and an H-capped back. The lowest bilayer and its H are held. For this record DFT relaxed all but the 27 held atoms of the slab's 72 (Si₅₄H₉Cl₉), in a periodic cell of 11.53 by 11.53 Å at 120° (1.15 nm²) that is 27.5 Å high. The cell's sides and the held atoms' places were set beforehand, with our DFT code, another plane-wave PAW code.", "dft": "Plane-wave PAW DFT in VASP 6.6.1, with a cutoff of 500 eV, a 2×2 mesh of k-points shifted from Γ by 0.5 and 0.5 of a step, Gaussian smearing of 0.01 eV and a dipole correction. Each gas is one molecule in a box, at the same cutoff. The PAW datasets are VASP's Cl_h, F_GW_new, H_GW and Si, whose projectors are applied in real space on slabs. Structures were converged on r²SCAN+rVV10's own forces, to 0.03 eV/Å unless a doubt says otherwise, by our optimiser, in which a learned potential only chooses the next point. Each energy is then a single point from a fresh start, with its total moment held at a whole number. Where a closed shell on a slab had orbitals that polarise easily, or a narrow gap, a start with opposed moments was tried too, and a triplet if that won, if the gap was narrow or, in r²SCAN+rVV10, if one atom had filled and empty levels close together. A molecule with a small gap was tried at other total moments. Other methods began from r²SCAN+rVV10's moments, and on a slab kept an open shell's total. The lowest state is given, and that search can miss a lower one. The values in HSE06-D3(BJ), rev-vdW-DF2 and RPBE are such single points on r²SCAN+rVV10's structures, and not those methods' own minima or saddles. RPBE has no dispersion term, so can put a state that dispersion binds, as it does a large adsorbed molecule, far too high. Short launches in RPBE start each run, seed its spins, and print the charges of r²SCAN+rVV10's orbitals, which they then hold still. Their energies and forces, of which VASP can warn, aren't used. HSE06's exact exchange is on VASP's coarser grid (PRECFOCK = Fast), which by an estimate puts about 1% of such cases off by 0.02 to 0.05 eV, or over 10% of a small value.", "search": "Paths were searched with the potential PET-MAD (PET-MAD-S 1.6, learned from r²SCAN without spin), with D3(BJ) added. From 3 choices of reacting atoms it relaxed 100 poses with the bonds half made, tried to climb from 9 of them to saddles, and drove the bonds from 26 other starts, and found 3 paths, repeats included. One of the lowest paths was then tried in DFT. A path, or another reaction altogether, may exist. Beside those counts, a second search from 28 new starts, with another learned potential, offered DFT no further path. Paths that begin after some other reaction were refused. That was so for 4 of the first search's tries, so another reaction may come first. Products with no other broken bond were also sought from every side of the bond. A further try sought open lines along which to lead the etchant to the bond, but none looked promising in PET-MAD, so DFT followed none.", "zero_point_terms": "They are harmonic, from the vibrations of 10 atoms at and around the reacting bonds, with all the others held. DFT's are from central differences of 0.03 Å, which soften the turning of an X–H, so that a free H₂'s or HF's reads up to about 200i cm⁻¹. "}, "known_errors": ["Where 17 saddles from the same search were set against experiments, mostly for small molecules on silicon and metals, r²SCAN+rVV10's energy from the gas was off by 0.38 eV on average (70% of their mean size), and too low in 16. Against seven measured activation energies of eliminations from silanes, halodisilanes and germanes in the gas, r²SCAN+rVV10 with zero-point terms was off by 0.18 eV on average (8%), and missed our mark on the changes between like reactions (0.28 eV off, or about 100% of their mean size). On those molecules ωB97M-V (7%) and CCSD(T) (5%) met our marks. The highest step of one atom's removal didn't predict the measured activation energies of eight whole etches of Si and SiO₂, and missed our mark. Three of those, all by halogens or their atoms, had a stage for which no path to a stable product was found, and the other five were off by 0.8 eV on average (about 80%). These checks, and any counts of repeated searches, are from calculations in our DFT code, another code. The quickest 26 of 28 steps that were searched afresh in both codes had the same sort of outcome, though in one a search found only a part of the path. Their r²SCAN+rVV10 barriers and other energies differed by a mean 0.018 eV (under 2%), and by at most 0.05 eV but for two reaction energies (0.13 and 0.28 eV), whose searches probably found different products. The other 2 weren't compared.", "In a random 44 steps with a whole barrier, a harder search from another seed moved that by a mean 0.04 eV (3%), and lowered no highest saddle by over 0.05 eV, but in two it found only a barrier 0.3 or 0.5 eV (5 or 48%) higher. Of eight with a partial or stray path, it lowered one by 1.05 eV (75% of those barriers' mean). Of 11 with no barrier, it gave a saddle in one. ", "Energies are electronic ones, extrapolated to no smearing, with no zero-point, thermal or entropy terms and no spin–orbit coupling. They hold for this slab and coverage, and the slab's size wasn't varied for this case."], "doubts": ["In this step both of the molecule's halves form new bonds. A step in which one atom is taken and the rest escapes as a radical wasn't searched, and may be easier."], "reacting_bonds": {"mechanism_searched": "The reacting Si atom gains F, and the Si atom from which it parts gains F.", "where_the_product's_search_began": "directly", "bonds_to_form": ["Si46–F73", "Si37–F74"], "bonds_to_break": ["F73–F74", "Si46–Si37"]}, "outcome": "No path for this step was found, so the barrier is unknown. The search ended thus: “The etchant had already reacted where the path began.” The product is the lowest that a separate search with the potential found, relaxed by DFT.", "values": [{"quantity": "barrier", "definition": "No path was found.", "eV": null}, {"quantity": "adsorption energy", "definition": "The energy of the adsorbed complex less that of the reactants apart. It's negative where the gas binds, before it reacts. Only places near the reacting sites were searched.", "eV": {"r²SCAN+rVV10": -0.1, "HSE06-D3(BJ)": -0.03, "rev-vdW-DF2": -0.08, "RPBE": 0.06}, "agreement": "The slab's 3 methods with dispersion agree on the sign, and span 0.07 eV. RPBE, without dispersion, has the opposite sign to r²SCAN+rVV10.", "zero_point_term_to_add_eV": {"r²SCAN+rVV10": 0.01}}, {"quantity": "reaction energy", "definition": "The energy of the surface after the step less that of the reactants apart. It's negative where the step releases energy. In the surface after the step F74 lies 1.9 Å under Si46, where it may not get directly from the gas.", "eV": {"r²SCAN+rVV10": -6.15, "HSE06-D3(BJ)": -5.8, "rev-vdW-DF2": -5.8, "RPBE": -4.86}, "agreement": "The slab's 3 methods with dispersion agree on the sign, and span 0.35 eV, or 6% of r²SCAN+rVV10's value. RPBE, without dispersion, has the same sign as r²SCAN+rVV10.", "zero_point_term_to_add_eV": {"r²SCAN+rVV10": 0.08}}], "states": {"about": "All of these are r²SCAN+rVV10's, unless a key names another method. An atom's number is its place in the cell, and a bonded neighbour is any atom within about 1.3 times the sum of the covalent radii, which at a saddle can be a mere contact. Energies count from the surface before the step, with any arriving gas far away. A slab's gap and edges are those of the whole thin slab at its k-points, surface states and underside included, so they aren't the material's own. Those points omit Γ, so they can overstate even the slab's gap, and serve only to compare states. Where a molecule has no bound empty level, its LUMO is a state of its box. The dipole is the whole cell's, and is positive where its positive end is on top. Bader's charges are left out where their basins were doubtful, and on a slab with covalent bonds between like atoms, where their signs can mislead. Hirshfeld's are on another scale, and are usually several times smaller. ", "in_order": [{"state": "the surface before the step", "is": "a minimum", "lengths_Å": {"Si46–Si37": 2.35}, "bonded_neighbours_Å": {"Si37": "Si50 2.35, Si46 2.35, Si49 2.35, Si31 2.35", "Si46": "Cl64 2.06, Si37 2.35, Si45 2.35, Si43 2.35"}, "hirshfeld_charges_e": {"Si37": -0.02, "Si46": 0.1}, "gap_eV": {"r²SCAN+rVV10": 1.32, "HSE06-D3(BJ)": 1.76}, "band_edges_from_the_vacuum_eV": {"r²SCAN+rVV10": {"highest_filled": -6.03, "lowest_empty": -4.71}, "HSE06-D3(BJ)": {"highest_filled": -6.33, "lowest_empty": -4.57}}, "dipole_e_Å": -0.68}, {"state": "the arriving gas", "is": "a molecule of F₂", "lengths_Å": {"F73–F74": 1.4}, "bonded_neighbours_Å": {"F73": "F74 1.40", "F74": "F73 1.40"}, "hirshfeld_charges_e": {"F73": 0.0, "F74": 0.0}, "homo_lumo_gap_eV": {"r²SCAN+rVV10": 4.66, "HSE06-D3(BJ)": 7.13}}, {"state": "the adsorbed complex", "is": "a minimum off the path, the lowest that was found with the gas whole, which may lie at another site", "energy_eV": -0.1, "lengths_Å": {"F73–F74": 1.4, "F74–Cl66": 3.02, "F74–Cl64": 3.24}, "bonded_neighbours_Å": {"Cl64": "Si46 2.06", "Cl66": "Si48 2.06", "F73": "F74 1.40", "F74": "F73 1.40"}, "hirshfeld_charges_e": {"Cl64": -0.08, "Cl66": -0.08, "F73": 0.0, "F74": 0.0}, "gap_eV": {"r²SCAN+rVV10": 0.79, "HSE06-D3(BJ)": 1.76}, "dipole_e_Å": -0.7}, {"state": "the surface after the step", "is": "a minimum", "energy_eV": -6.15, "lengths_Å": {"Si46–F73": 1.62, "Si37–F74": 1.67, "F73–F74": 2.37, "Si46–Si37": 3.41}, "bonded_neighbours_Å": {"Si37": "F74 1.67, Si31 2.30, Si49 2.33, Si50 2.33", "Si46": "F73 1.62, F74 2.29, Cl64 2.04, Si43 2.38, Si45 2.38", "F73": "Si46 1.62", "F74": "Si37 1.67, Si46 2.29"}, "hirshfeld_charges_e": {"Si37": 0.13, "Si46": 0.24, "F73": -0.17, "F74": -0.12}, "gap_eV": {"r²SCAN+rVV10": 1.49, "HSE06-D3(BJ)": 1.92}, "band_edges_from_the_vacuum_eV": {"r²SCAN+rVV10": {"highest_filled": -6.13, "lowest_empty": -4.64}, "HSE06-D3(BJ)": {"highest_filled": -6.46, "lowest_empty": -4.55}}, "dipole_e_Å": -0.69, "other_bonds_since_the_reactants": "Si46–F74 formed"}]}, "structures": {"about": "Positions in Å of the reacting groups and the atoms that hold them, with the vacuum along +z. The minima and saddles are r²SCAN+rVV10's. The slab is periodic in its plane, so two bonded atoms may be printed a cell apart.", "the surface before the step": "Si31 5.77 5.55 11.41; Si37 5.77 5.55 13.76; Si43 1.92 5.55 13.77; Si45 3.84 2.22 13.76; Si46 3.85 4.44 14.53; Si49 7.69 4.44 14.54; Si50 5.77 7.77 14.53; Cl64 3.85 4.43 16.60", "the surface after the step": "Si31 5.90 5.63 11.21; Si37 5.89 5.62 13.51; Si43 1.78 5.46 13.94; Si45 3.69 2.14 13.94; Si46 3.31 4.13 15.18; Si49 7.59 4.38 14.50; Si50 5.67 7.71 14.50; Cl64 2.59 3.71 17.04; F73 4.65 4.90 15.67; F74 4.46 4.79 13.31"}, "run_times": ["search for the step's paths with the learned potential PET-MAD and D3(BJ), 2 runs (74 atoms): 1,757 to 5,026 s each on 16 vCPUs (AMD EPYC).", "starts for a second search with the learned potential PET-MAD and D3(BJ), 2 runs (74 atoms): 112 to 204 s each on 8 vCPUs (AMD EPYC).", "searches for saddles and their ends with a learned potential, and not DFT, 2 runs (74 atoms): 34 to 109 s each on one shared H100.", "r²SCAN+rVV10 relaxation in VASP, with the learned potential PET-MAD choosing the steps, 8 runs (72 to 74 atoms): 335 to 1,226 s each on 32 vCPUs (AMD EPYC, Intel Xeon).", "r²SCAN+rVV10 single point in VASP, after a rough start in RPBE, 8 runs (72 to 74 atoms): 251 to 389 s each on 32 vCPUs (AMD EPYC, Intel Xeon).", "r²SCAN+rVV10 relaxation of a molecule in VASP, with the learned potential PET-MAD choosing the steps (2 atoms): 123 s on 8 vCPUs (AMD EPYC).", "r²SCAN+rVV10 single point of a molecule in VASP, after a rough start in RPBE (2 atoms): 95 s on 8 vCPUs (AMD EPYC).", "r²SCAN+rVV10 search for saddles and their ends in VASP, with the learned potential PET-MAD choosing the steps, 2 runs (74 atoms): 25,588 to 86,463 s each on 32 vCPUs (AMD EPYC, Intel Xeon).", "search for the lowest product with the learned potential PET-MAD and D3(BJ), 2 runs (74 atoms): 121 to 157 s each on 16 vCPUs (Intel Xeon).", "rev-vdW-DF2 single point of a molecule in VASP, after a rough start in RPBE (2 atoms): 82 s on 8 vCPUs (AMD EPYC).", "RPBE single point of a molecule in VASP, after a rough start in RPBE (2 atoms): 48 s on 8 vCPUs (AMD EPYC).", "HSE06-D3(BJ) single point of a molecule in VASP, after a rough start in RPBE (2 atoms): 30 s on 8 vCPUs (AMD EPYC).", "rev-vdW-DF2 single point in VASP, after a rough start in RPBE, 5 runs (72 to 74 atoms): 169 to 1,737 s each on 16 vCPUs (AMD EPYC, Intel Xeon).", "RPBE single point in VASP, after a rough start in RPBE, 5 runs (72 to 74 atoms): 167 to 1,277 s each on 16 vCPUs (AMD EPYC, Intel Xeon).", "HSE06-D3(BJ) single point in VASP, after a rough start in RPBE, 5 runs (72 to 74 atoms): 978 to 1,842 s each on 32 vCPUs (AMD EPYC, Intel Xeon).", "r²SCAN+rVV10 force constants by finite differences in VASP, 5 runs (72 to 74 atoms): 3,435 to 7,037 s each on 32 vCPUs (AMD EPYC, Intel Xeon).", "r²SCAN+rVV10 force constants by finite differences in VASP (2 atoms): 323 s on 8 vCPUs (AMD EPYC).", "search for open lines to the bond with the learned potential PET-MAD and D3(BJ) (74 atoms): 226 s on 16 vCPUs (Intel Xeon).", "search for an intact product with the learned potential PET-MAD and D3(BJ) (74 atoms): 220 s on 16 vCPUs (Intel Xeon)."]}